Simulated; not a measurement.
{"formula": "Na4Ga3Ge3O12(BH4)", "space_group": "P-43n", "property": "Bader charges", "method": {"name": "r²SCAN, with Bader's analysis of the density", "program": "our DFT code", "known_error": "In our tests on over 100 crystals, our DFT code's and VASP's mean charges of an element differed by 0.01 e in the median, and by about 0.3 e at most, in perchlorates, where our DFT code's match a calculation with all the electrons."}, "notes": ["A Bader charge is not an oxidation state: in a salt it's usually smaller, and in an alloy it also counts how the atoms share the space.", "Our own script averages the atoms' charges, and gives any maximum of the density on a bond between two like atoms of a non-metal or metalloid to those atoms.", "The remaining notes are on the crystal's structure and ground state.", "The gap in r²SCAN is typically 20 to 30% too narrow, by our tests."], "structure": {"cell": {"a": 9.098}, "sites": [["Na", "8e", 0.1676, 0.1676, 0.1676], ["Ga", "6c", 0.25, 0.5, 0], ["Ge", "6d", 0.25, 0, 0.5], ["H", "8e", 0.4224, 0.4224, 0.4224], ["B", "2a", 0, 0, 0], ["O", "24i", 0.0836, 0.362, 0.6452]], "relaxed_in": "r²SCAN", "starting_structure": "a calculated one from the Materials Project"}, "values": {"mean_charges_e": {"Na": 0.89, "Ga": 1.97, "Ge": 2.49, "H": -0.65, "B": 1.73, "O": -1.34}, "mean_basin_volumes_Å3": {"Na": 9.2, "Ga": 9.1, "Ge": 8.2, "H": 13.9, "B": 3.7, "O": 19.0}}, "ground_state": {"method": "r²SCAN", "program": "our DFT code", "energy_above_hull_meV_per_atom": 78, "magnetic_order": "none"}, "run_times": {"this_property": ["Our DFT code, r²SCAN single point with Bader charges (54 atoms, 54 k-points): 27 s on 16 vCPUs (Intel Xeon)."]}}